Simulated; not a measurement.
{"formula": "In6SbO12", "space_group": "R-3", "property": "surface energy and work function", "of": {"face": "(2 1 -3 4)", "termination": "InO3 (out of In4SbO6), with InO (out of InO3) at 0.28 Å, 2 O (out of InO3) at 1.52 Å, In3SbO3 (out of In4SbO6) at 1.83 Å and InO3 at 2.15 Å beneath it as cut"}, "method": {"name": "r²SCAN on a slab", "program": "dft", "known_error": "In our r²SCAN tests on four faces of Fe and Ni, work functions were 0.25 to 1.0 eV too low, and Fe's mean surface energy matched measurement; other magnets' are untested."}, "notes": ["The slab was started in the crystal's magnetic order, and no other was tried at the face.", "The surface stress is rough: in our test on one face of a metal, it went from 0.8 to 1.9 N/m with the mesh and the thickness.", "The cut isn't flat, but goes round some atoms.", "The cut breaks 21.8 In–O (2.19 to 2.28 Å) bonds per nm², for the two new faces together.", "The slab is bare and stoichiometric. A learned potential (PET-OMat) chose its cut and starting positions, from which r²SCAN relaxed it, with its middle held. A reconstruction may have been missed, and no other thickness was tried.", "The values leave out spin–orbit coupling.", "The remaining notes are on the crystal's structure and ground state.", "r²SCAN can give a metal moments that are too large, or that the real one lacks, and can choose the wrong order."], "caution": "The crystal's structure or ground state is in some doubt; see the notes after the results.", "values": {"surface_energy_J_per_m2": 1.22, "work_function_eV": 6.51, "tensile_surface_stress_averaged_over_directions_N_per_m": 0.3, "outer_atoms_move_out_from_slab_middle_A": {"O": -0.05, "In": -0.32}}, "structure": {"cell": {"a": 9.501, "c": 8.965}, "sites": [["In", "18f", 0.0416, 0.2552, 0.6491], ["Sb", "3a", 0, 0, 0], ["O", "18f", 0.0271, 0.2195, 0.3969], ["O", "18f", 0.0312, 0.1926, 0.885]], "relaxed_in": "r²SCAN", "starting_structure": "a calculated one from the Alexandria database", "slab": {"atoms": 114, "thickness_A": 10.9, "surface_cell": {"a": 6.25, "b": 20.66, "gamma": 95.4}}}, "ground_state": {"method": "r²SCAN", "program": "dft", "energy_above_hull_meV_per_atom": 68, "magnetic_order": "ferromagnetic"}, "notes_on_the_results": {"notes": ["Another cut of this face gives 1.16 J/m².", "The remaining notes are on the crystal's structure and ground state.", "The ground state's Fermi level lies about 0.1 eV below a gap of about 1.9 eV, with 1 hole between them for every 19 atoms. The crystal's carriers and moments are those of holes in its anions' p bands. A functional without exact exchange spreads such holes too far, and so can a hybrid on the same symmetric structure. A real crystal would probably trap them, on single anions or in bonds between two, and not be a magnetic metal."]}, "run_times": {"this_property": ["The learned potential PET-OMat, first guess at the structure, which DFT may not use (19 atoms): 8 s on 4 vCPUs (Intel Xeon).", "The learned potential PET-OMat, screening and relaxations of candidate slabs, 6 runs: from 9 s (at most 96 atoms) to 4.3 min (at most 96 atoms, 12 faces) on 16 vCPUs (Intel Xeon), summing to 11 min.", "r²SCAN relaxation in a fixed cell, 4 runs (spin-polarised, cell with vacuum): from 56 s (76 atoms, 16 k-points, 9 steps) to 22 min (114 atoms, 12 k-points, 8 steps) on 16 vCPUs, summing to 46 min.", "r²SCAN single point, 7 runs (spin-polarised): from 70 s (19 atoms, 792 k-points) to 19 min (114 atoms, 27 k-points, cell with vacuum) on 16 vCPUs, summing to 39 min.", "r²SCAN single point with band energies, 2 runs (spin-polarised, cell with vacuum): 1.9 min (76 atoms, 36 k-points, bands at 6 k-points) and 6.2 min (114 atoms, 28 k-points, bands at 17 k-points) on 16 vCPUs.", "Together these used 28 vCPU-hours.", "These runs were for 4 cuts of its faces together."]}}